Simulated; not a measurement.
{"formula": "BaLaAuO3", "space_group": "Cmcm", "property": "band gap under pressure", "method": {"name": "r²SCAN, from cells of slightly less and more volume with the shape and atoms relaxed, at 0 K", "program": "dft", "known_error": "In our tests of r²SCAN on nine mostly stiff crystals without moments, the gap's dE/d ln V was on average 1.0 eV from the measured one and its dE/dP 7 meV per GPa, though a soft crystal's error per GPa can be many times that."}, "notes": ["The slopes leave out spin–orbit coupling, which can change them.", "The remaining notes are on the crystal's structure and ground state.", "In our tests on compounds of Rh, Ir, Pd, Pt or Au with oxygen or a halogen, the gap in r²SCAN was typically 30 to 50% narrower than HSE06's, which may itself be too wide.", "With spin–orbit coupling a gap in r²SCAN is usually too narrow, so it needn't be nearer the real one than the gap without."], "caution": "Some of these results are doubtful; see the notes after them.", "values": {"gap_slope_with_pressure_meV_per_GPa": 31.9, "gap_slope_with_log_volume_eV": -1.61, "least_direct_gap_slope_with_log_volume_eV": -1.0, "hydrostatic_bulk_modulus_GPa": 50.5}, "structure": {"cell": {"a": 3.993, "b": 13.954, "c": 8.786}, "sites": [["Ba", "4c", 0, 0.3153, 0.25], ["La", "4a", 0, 0, 0], ["Au", "4c", 0, 0.6142, 0.25], ["O", "4c", 0, 0.929, 0.25], ["O", "8f", 0, 0.3895, 0.5227]], "relaxed_in": "r²SCAN", "starting_structure": "a calculated one from the Open Quantum Materials Database"}, "ground_state": {"method": "r²SCAN", "program": "dft", "energy_above_hull_meV_per_atom": 70, "band_gap_eV": 2.69, "band_gap_with_spin_orbit_eV": 2.56, "magnetic_order": "none"}, "notes_on_the_results": {"notes": ["With 2% less and more volume (steps of 0.02 in ln V), and the shape and atoms relaxed, the pressure changes by +1.07 and −0.95 GPa, which is a bulk modulus of 50.5 GPa. Each 1% of volume changes a by 0.24%, b by 0.67% and c by 0.09%.", "The r²SCAN gap changes by +34 meV when squeezed and by −30 meV when stretched, so dE/d ln V is −1.61 eV and dE/dP is 31.9 meV per GPa.", "The least direct gap changes by +21 meV when squeezed and by −18 meV when stretched, so its dE/d ln V is −1.00 eV and its dE/dP is 19.7 meV per GPa.", "In this method a strain lowers the structure's energy, so it is mechanically unstable, and these results are for it with its symmetry kept.", "A slope of under 1 eV in the volume is within the method's error, so even its sign is unsure."]}, "run_times": {"this_property": ["r²SCAN relaxation in a fixed cell, 6 runs (12 atoms, 192 k-points): from 14 s (3 steps) to 21 s (5 steps) on 16 vCPUs (AMD EPYC), summing to 98 s.", "r²SCAN single point with band energies, 3 runs (12 atoms, 40 k-points): from 13 s to 14 s (both of those: bands at 30 k-points) on 4 vCPUs (AMD EPYC), summing to 40 s.", "Together these used 29 vCPU-minutes."]}}